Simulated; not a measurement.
{"formula": "PrPO4", "space_group": "P2_1/c", "property": "elastic stiffness", "method": {"name": "r²SCAN, from the stresses under strains of about 1% with the atoms relaxed, at 0 K", "program": "our DFT code", "known_error": "In our tests of r²SCAN on semiconductors and insulators without moments, the bulk modulus was typically 6% from the measured one (167 crystals), and the shear modulus 4%, mostly too high (57)."}, "notes": ["The constants are the independent ones, in Voigt's notation, with x along a and y in the plane of a and b.", "The first three moduli are a polycrystal's, as Hill's means of Reuss's and Voigt's bounds, and they give the sound speeds and the Debye temperature. The hydrostatic bulk modulus is a single crystal's, in the limit of zero pressure. The minimum conductivity is Cahill's estimate of what vibrations alone would carry in the same solid fully disordered, at high temperature, and isn't the crystal's.", "An elastically stable crystal can still have unstable vibrations.", "With 4f held in the core, any softening from those electrons' order or their response to a strain is left out. In our tests on 19 such crystals of trivalent lanthanides, eight of them elements, the bulk modulus was typically 4% from the measured one.", "The remaining notes are on the crystal's structure and ground state.", "Pr is calculated as trivalent, with its 4f electrons held in the core, so their moment and levels are left out. Its PAW file is pslibrary's, regenerated with an added f projector that was set by agreement with VASP.", "Pr's filled 4f level can really lie above the anions' bands, and narrow the gap greatly.", "The gap in r²SCAN is usually too narrow, unless a real 4f level lies inside it."], "caution": "The crystal's structure or ground state is in some doubt; see the notes after the results.", "values": {"bulk_modulus_GPa": 123, "shear_modulus_GPa": 60.2, "young_modulus_GPa": 155, "poisson_ratio": 0.29, "elastically_stable": true, "elastic_constants_GPa": {"C11": 269, "C12": 72.2, "C13": 72.8, "C22": 229, "C23": 73.3, "C33": 199, "C44": 54.5, "C55": 49.6, "C66": 52.5, "C15": -1.3, "C25": -18.6, "C35": -16.4, "C46": -14.0}, "density_g_per_cm3": 5.21, "hydrostatic_bulk_modulus_GPa": 121, "bulk_modulus_bounds_GPa": [121, 126], "shear_modulus_bounds_GPa": [57.3, 63.2], "universal_anisotropy_index": 0.56, "bulk_over_shear_modulus": 2.05, "young_moduli_along_x_y_z_GPa": [231, 189, 163], "linear_compressibilities_along_x_y_z_per_TPa": [2.05, 2.81, 3.42], "longitudinal_sound_speed_km_per_s": 6.25, "transverse_sound_speed_km_per_s": 3.4, "mean_sound_speed_km_per_s": 3.79, "debye_temperature_K": 486, "minimum_lattice_thermal_conductivity_W_per_m_K": 1.3}, "measured": ["The measured isotropic shear modulus is 64 GPa, on a polycrystal (quoted by Chong et al., RSC Advances, 2024).", "The measured isotropic Young's modulus is 164 GPa, on a polycrystal (quoted by Chong et al., RSC Advances, 2024).", "Crystals usually soften as they warm, so a modulus that is measured at room temperature tends to lie below the true one at 0 K.", "Measured: Young's modulus 164 GPa (polycrystal).", "Measured: shear modulus 64 GPa (polycrystal)."], "structure": {"cell": {"a": 6.453, "b": 7.034, "c": 8.215, "beta": 126.29}, "sites": [["Pr", "4e", 0.1823, 0.1583, 0.282], ["P", "4e", 0.3091, 0.6627, 0.1965], ["O", "4e", 0.1179, 0.6684, 0.6191], ["O", "4e", 0.1931, 0.5062, 0.2506], ["O", "4e", 0.3335, 0.6056, 0.0275], ["O", "4e", 0.4153, 0.2129, 0.1262]], "relaxed_in": "r²SCAN", "starting_structure": "a measured one from the Crystallography Open Database"}, "ground_state": {"method": "r²SCAN", "program": "our DFT code", "energy_above_hull_meV_per_atom": 0, "magnetic_order_without_4f_moments": "none"}, "notes_on_the_results": {"notes": ["The remaining notes are on the crystal's structure and ground state.", "Only estimates put some other structures of this formula higher, so one may still be lower. They rest partly on a stored DFT result in VASP's r²SCAN, shifted by a fit to the scale of our DFT code's r²SCAN, and partly on a structure that a learned potential relaxed, and DFT didn't."]}, "run_times": {"this_property": ["Our DFT code, r²SCAN relaxation in a fixed cell for the elastic constants, 9 runs (24 atoms, 60 k-points): from 12 s (4 steps) to 37 s (6 steps) on 16 vCPUs (AMD EPYC), summing to 3.5 min."]}}